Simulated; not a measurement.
{"film": "amorphous InGaZnO₄ of low density (4.75 g/cm³)", "defect": "one added H", "method": "Plane-wave PAW DFT in VASP 6.6.1, with the potentials In_d, Ga_d_GW, Zn, O and H, at 450 eV, in a periodic amorphous cell of about 72 metal atoms, made self-consistent at the one k-point (¼, ¼, ¼). Each run begins with a rough one in PBEsol, which in a charged cell gives a BRMIX warning, as it starts from neutral atoms. Every run is a single point at a structure that r²SCAN relaxed in our DFT code, in a cell that a learned potential had quenched. A defect's structure is a minimum from a search about one site. It needn't be the lowest there, nor its charge the stable one. The cell has one defect for about 100 O, and a uniform background cancels any charge. Its O are matched to the perfect film's by the least movement, which also names any vacant site, and a distance from the defect is from the nearest of that site and its H. The O K edge is the absorption of X-rays by one O's 1s electron, in the dipole approximation, as the mean of three polarisations. The cell is made self-consistent, without spin, with a whole 1s electron or half of one taken from that O and from the cell, in the meta-GGA r²SCAN or LAK. With that density held, the empty levels are found at four special k-points. A line's energy is its level, plus the cost in total energy of the whole hole in the same functional, plus one constant for each method, which puts crystalline ZnO's highest peak at 537.6 eV, the median of seven published spectra, which span 1.1 eV. Lines are Gaussians, 1 eV wide at half height, and there are no vibrations or excitations of a second electron. Everything is for 528 to 548 eV. The edge is where the cross-section first reaches 0.25 Mb, the mean energy is weighted by it, and a peak is a maximum that stands out by 3% of the highest. An initial-state shift is the depth of r²SCAN's 1s level with no hole, less the mean in the perfect cell. For that, the levels of the half of the atoms that lie furthest from the defect are aligned with the perfect cell's. The O is the hydroxyl's, or at a vacancy the one within 4 Å whose level the vacancy changes most, up or down. It's compared with the O at the same site of the perfect film. A film's spectrum would be the mean over all its O. The initial-state shifts aren't corrected for the charged defect's periodic images or background. In, Ga and Zn count as bonded to O within 2.65, 2.35 and 2.5 Å, and to H within 2.45, 2.2 and 2.25, and H to O within 1.3.", "film's_making": "The film is modelled by 8 cubic, periodic and stoichiometric cells of 168 atoms, with no surface and no hydrogen of their own. A learned potential cooled each from a melt, at 10 K/ps from 1,900 to 700 K, in a swollen box that it then released, which left it less dense, with wider voids. r²SCAN relaxed the cells to zero pressure, though a cube keeps a shear stress of about 1 GPa, and aged them: it put a vacancy (neutral, and +2) or a proton at each O, or a hydride beside each metal atom, relaxed, undid that and relaxed again, and kept any form that was over 0.04 eV lower with no O–O or metal–metal bond. A wider search can still find lower ones. A sputtered or ALD film isn't made so, and its structure may differ.", "known_errors": "At three sites in r²SCAN with a whole hole, a 3×3×3 mesh in place of the four k-points changed the cross-section by 1% on average, and moved the edge and peaks by at most 0.1 eV, though a faint peak can come or go. No larger cell was tried, and no second code has repeated a spectrum.", "lab_check": "Six measured peaks of crystalline β-Ga₂O₃, In₂O₃ and Mg(OH)₂ were compared with our nearest ones. On the scale that we had fixed beforehand, from the highest peaks of ZnO and MgO, r²SCAN's with a whole hole were 1.0 eV off on average, or 30% of the peaks' spacing, which misses our bar of 15%. That matched different peaks of MgO, so after seeing the spectra we set the scale here on ZnO alone. On it the miss is 0.5 eV (15%) with a whole hole in either functional, which is no fresh test. Half a hole does as well on the oxides, but gives no separate first peak in the hydroxide. The heights weren't checked, and we found no measured spectrum of a film like these or of a defect.", "series": "O K edges: added H atoms in amorphous InGaZnO₄ of low density (4.75 g/cm³)", "cell": {"name": "cell 7, site 149", "atoms_with_no_defect": "In24 Ga24 Zn24 O96", "side_Å": 13.74, "film's_density_g/cm³": 4.75}, "charge": "+1", "hydrogen_is": "a hydroxyl", "atoms_within_4_Å_of_the_defect_or_described_below,_by_their_numbers_in_this_cell,_xyz_in_Å": "H 168: 0.00 0.00 0.00; O 142: -0.50 -0.46 -0.70; O 79: 1.71 0.74 1.09; Ga 28: 0.73 -1.77 -1.51; O 88: 2.28 -1.07 -0.94; In 11: -2.64 -0.33 -0.57; O 121: 0.60 -2.42 1.40; Zn 68: 2.47 1.53 -0.43; In 19: 2.38 -1.27 1.18; O 107: -0.24 -0.15 3.16; Zn 67: -0.82 0.19 -3.07; O 146: -2.94 0.70 1.25; O 98: 0.49 -1.15 -3.20; Ga 26: -0.31 -2.02 2.92; In 20: 1.57 0.91 3.26; O 149: 0.38 -3.53 -1.17; O 114: -0.35 1.98 -3.16; In 10: -2.29 0.10 3.04; O 81: -2.53 -0.64 -2.83; O 127: -3.30 1.51 -1.40; Zn 56: -3.02 2.45 0.48", "about_this_form": ["A wider search in r²SCAN has since found a lower form at this site and charge."], "O": "atom 142", "is": "a hydroxyl's O", "neighbours_(and_how_many_O_each_metal_has)": "Ga at 1.97 Å (4 O), In at 2.14 Å (5 O), Zn at 2.47 Å (4 O); H at 0.981 Å", "from_the_defect_Å": 0.98, "in_the_perfect_film": "Ga at 1.85 Å (4 O), In at 2.02 Å (5 O), Zn at 2.07 Å (4 O)", "moved_from_there_Å": 0.2, "initial-state_shift_in_r²SCAN_eV": 1.4, "of_which_the_change_from_the_perfect_film_eV": 1.93, "absorption_in_the_perfect_film": {"cross-section_in_Mb_at_every_0.5_eV_from_528_eV": {"r²SCAN, whole hole": "0.00 0.00 0.00 0.00 0.02 0.09 0.20 0.31 0.40 0.48 0.56 0.68 0.76 0.80 0.93 1.04 1.03 0.86 0.67 0.58 0.53 0.55 0.67 0.72 0.65 0.56 0.49 0.43 0.38 0.33 0.32 0.33 0.32 0.31 0.30 0.29 0.30 0.30 0.31 0.36 0.41", "r²SCAN, half a hole": "0.00 0.00 0.00 0.01 0.04 0.12 0.22 0.28 0.35 0.45 0.56 0.63 0.64 0.70 0.87 1.09 1.26 1.12 0.86 0.73 0.68 0.75 0.87 0.90 0.81 0.70 0.65 0.60 0.52 0.45 0.43 0.41 0.39 0.37 0.35 0.34 0.33 0.33 0.36 0.41 0.45", "LAK, whole hole": "0.00 0.00 0.00 0.00 0.04 0.11 0.21 0.31 0.41 0.48 0.59 0.71 0.74 0.82 0.97 1.03 0.95 0.77 0.61 0.54 0.50 0.54 0.65 0.67 0.60 0.53 0.47 0.44 0.38 0.33 0.33 0.32 0.32 0.31 0.29 0.29 0.30 0.30 0.32 0.36 0.40"}, "peaks_in_eV_(and_Mb)": {"r²SCAN, whole hole": "535.7 (1.05), 539.4 (0.72)", "r²SCAN, half a hole": "536.0 (1.26), 539.3 (0.90)", "LAK, whole hole": "535.5 (1.03), 539.3 (0.67)"}, "edge_eV": {"r²SCAN, whole hole": 531.22, "r²SCAN, half a hole": 531.23, "LAK, whole hole": 531.18}, "mean_energy_eV": {"r²SCAN, whole hole": 538.28, "r²SCAN, half a hole": 538.62, "LAK, whole hole": 538.24}}, "absorption_with_the_defect": {"cross-section_in_Mb_at_every_0.5_eV_from_528_eV": {"r²SCAN, whole hole": "0.00 0.00 0.00 0.00 0.00 0.00 0.00 0.00 0.00 0.02 0.07 0.16 0.31 0.45 0.61 0.92 1.19 1.28 1.63 1.99 1.65 1.09 0.70 0.53 0.47 0.46 0.45 0.45 0.47 0.45 0.40 0.36 0.35 0.35 0.37 0.37 0.34 0.32 0.30 0.29 0.31", "r²SCAN, half a hole": "0.00 0.00 0.00 0.00 0.00 0.00 0.00 0.00 0.01 0.03 0.10 0.19 0.25 0.29 0.39 0.56 0.68 0.73 0.94 1.34 1.74 1.91 1.55 1.09 0.91 0.81 0.69 0.65 0.65 0.59 0.54 0.50 0.46 0.46 0.48 0.46 0.42 0.38 0.34 0.34 0.36", "LAK, whole hole": "0.00 0.00 0.00 0.00 0.00 0.00 0.00 0.00 0.00 0.02 0.08 0.17 0.31 0.48 0.67 0.95 1.17 1.32 1.71 1.89 1.49 0.99 0.66 0.50 0.46 0.45 0.43 0.43 0.46 0.46 0.42 0.37 0.36 0.37 0.37 0.37 0.34 0.30 0.29 0.29 0.31"}, "peaks_in_eV_(and_Mb)": {"r²SCAN, whole hole": "537.5 (1.99)", "r²SCAN, half a hole": "538.4 (1.91)", "LAK, whole hole": "537.4 (1.91)"}, "edge_eV": {"r²SCAN, whole hole": 533.8, "r²SCAN, half a hole": 534.04, "LAK, whole hole": 533.81}, "mean_energy_eV": {"r²SCAN, whole hole": 539.17, "r²SCAN, half a hole": 539.95, "LAK, whole hole": 539.14}}, "change_from_the_perfect_film_eV": {"edge": {"r²SCAN, whole hole": 2.58, "r²SCAN, half a hole": 2.81, "LAK, whole hole": 2.63}, "mean energy": {"r²SCAN, whole hole": 0.89, "r²SCAN, half a hole": 1.33, "LAK, whole hole": 0.9}}, "run_times": ["r²SCAN ground state, with core levels and field gradients, in VASP, 2 runs (168 to 169 atoms): 646 to 931 s each on 16 vCPUs (AMD EPYC, Intel Xeon).", "r²SCAN single point with a core hole, and its absorption at that density, in VASP, 2 runs (168 to 169 atoms): 2,298 to 2,707 s each on 16 vCPUs (Intel Xeon).", "r²SCAN single point with half a core hole, and its absorption at that density, in VASP, 2 runs (168 to 169 atoms): 1,868 to 4,297 s each on 16 vCPUs (AMD EPYC).", "LAK single point with a core hole, and its absorption at that density, in VASP, 2 runs (168 to 169 atoms): 3,266 to 3,965 s each on 16 vCPUs (AMD EPYC, Intel Xeon).", "LAK ground state, with core levels and field gradients, in VASP, 2 runs (168 to 169 atoms): 1,193 to 1,372 s each on 16 vCPUs (AMD EPYC, Intel Xeon)."]}